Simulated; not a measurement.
{"formula": "Cu2ZnGeSe2S2", "space_group": "Pmn2_1", "property": "Bader charges", "method": {"name": "r²SCAN, with Bader's analysis of the density", "program": "our DFT code", "known_error": "In our tests on over 100 crystals, our DFT code's and VASP's mean charges of an element differed by 0.01 e in the median, and by about 0.3 e at most, in perchlorates, where our DFT code's match a calculation with all the electrons."}, "notes": ["A Bader charge is not an oxidation state: in a salt it's usually smaller, and in an alloy it also counts how the atoms share the space.", "Our own script averages the atoms' charges, and gives any maximum of the density on a bond between two like atoms of a non-metal or metalloid to those atoms.", "The remaining notes are on the crystal's structure and ground state.", "r²SCAN puts Cu's and Ag's filled d levels too high, so such a compound's gap is typically 0.6 to 1.1 eV too narrow, and can close."], "caution": "The crystal's structure or ground state is in some doubt; see the notes after the results.", "structure": {"cell": {"a": 7.672, "b": 6.645, "c": 6.308}, "sites": [["Cu", "4b", 0.2489, 0.1895, 0], ["Zn", "2a", 0, 0.354, 0.485], ["Ge", "2a", 0, 0.6616, 0.9888], ["Se", "4b", 0.2479, 0.8385, 0.1195], ["S", "2a", 0, 0.3432, 0.1127], ["S", "2a", 0, 0.6768, 0.6288]], "relaxed_in": "r²SCAN", "starting_structure": "a calculated one from the Materials Project"}, "values": {"mean_charges_e": {"Cu": 0.49, "Zn": 0.89, "Ge": 1.17, "Se": -0.66, "S": -0.85}, "mean_basin_volumes_Å3": {"Cu": 14.4, "Zn": 13.8, "Ge": 14.7, "Se": 27.7, "S": 24.0}}, "ground_state": {"method": "r²SCAN", "program": "our DFT code", "energy_above_hull_meV_per_atom": 7, "magnetic_order": "none"}, "notes_on_the_results": {"notes": ["The remaining notes are on the crystal's structure and ground state.", "Learned potentials relaxed some other structures of this formula and put them higher, and DFT didn't calculate them, so one may still be lower."]}, "run_times": {"this_property": ["Our DFT code, r²SCAN single point with Bader charges (16 atoms, 120 k-points): 33 s on 4 vCPUs (AMD EPYC)."]}}